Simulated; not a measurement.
{"formula": "CuC3N2H4Cl3", "space_group": "P-1", "property": "effective masses", "method": {"name": "r²SCAN+rVV10 without spin–orbit coupling or phonons, as the bare bands' conductivity masses, averaged over each edge's carriers at 300 K", "program": "The DFT code and BoltzTraP2 26.3.1"}, "notes": ["A carrier's mass is the harmonic mean over directions.", "The distance to the next band is the least at one k-point, among the states within 0.1 eV of the edge.", "The moments are held in their order, which a real crystal may have lost at 300 K. Another order, even of nearly the same energy, can halve or double a heavy mass.", "Values are capped at 50 mₑ. A heavier mass is only rough, and the interpolation's noise can make it far too light.", "Coordinates of k are in the reciprocal axes of the conventional cell.", "The remaining notes are on the crystal's structure and ground state.", "r²SCAN binds monovalent Cu in halides too weakly against divalent Cu and the metal, by 0.3 to 0.5 eV for each Cu atom in our tests against measurement. So it makes the real CuCl, CuBr and CuI unstable, and halides with less Cu too stable.", "Without a U, the gap in r²SCAN+rVV10 of a compound with moments on an open d shell can be several times too narrow.", "r²SCAN+rVV10 can choose the wrong magnetic order, or give one to a crystal that really has none."], "caution": "Some of these results are doubtful; see the notes after them.", "structure": {"cell": {"a": 3.779, "b": 9.146, "c": 10.671, "alpha": 113.25, "beta": 95.5, "gamma": 100.26}, "sites": [["Cu", "2i", 0.1837, 0.1029, 0.4054], ["C", "2i", 0.0055, 0.52, 0.1865], ["C", "2i", 0.0733, 0.5393, 0.9579], ["C", "2i", 0.3232, 0.6907, 0.0035], ["N", "2i", 0.1862, 0.5902, 0.778], ["N", "2i", 0.3834, 0.7169, 0.8924], ["H", "2i", 0.1814, 0.6317, 0.265], ["H", "2i", 0.1939, 0.5943, 0.6829], ["H", "2i", 0.4588, 0.7801, 0.1059], ["H", "2i", 0.55, 0.8139, 0.8829], ["Cl", "2i", 0.0783, 0.0404, 0.1771], ["Cl", "2i", 0.2688, 0.1238, 0.6308], ["Cl", "2i", 0.3103, 0.6927, 0.5372]], "relaxed_in": "r²SCAN+rVV10", "starting_structure": "a measured one from the Crystallography Open Database"}, "values": {"electron_mass_mₑ": 11, "electron_masses_by_direction_mₑ": {"at 11° from [11−1]": 5.4, "at 24° from [111]": 14, "at 27° from [1−10]": "over 50"}, "electron_density_of_states_mass_mₑ": 12, "effective_density_of_conduction_states_at_300_K_per_cm3": 1.1e+21, "conduction_bottom_at": "zone-boundary point k = (0.5, 0, 0)", "distance_to_the_next_conduction_band_of_its_spin_eV": 2.18, "hole_mass_mₑ": 9.8, "hole_masses_by_direction_mₑ": {"at 14° from a": 5.9, "at 16° from the normal to the ab plane": 11, "at 16° from [110]": 23}, "hole_density_of_states_mass_mₑ": 7.8, "effective_density_of_valence_states_at_300_K_per_cm3": 5.5e+20, "valence_top_at": "zone-boundary point k = (0, 0.5, −0.5)", "distance_to_the_next_valence_band_of_its_spin_eV": 0.01}, "ground_state": {"method": "r²SCAN+rVV10", "program": "dft", "energy_above_hull_meV_per_atom": 180, "magnetic_order": "antiferromagnetic"}, "notes_on_the_results": {"notes": ["Electrons, whose edge lies at the zone-boundary point k = (0.5, 0, 0): 5.40 mₑ at 11° from [11−1], 13.5 at 24° from [111] and 150 at 27° from [1−10], with a harmonic mean of 11.3. Their density-of-states mass, with all bands and valleys, is 12.5 mₑ. At the edge's own wavevector, the next band of its spin lies 2.32 eV higher. Among the states within 0.1 eV of the edge, that vertical distance falls to about 2.18 eV.", "HSE06 puts the valence top at zone-boundary point k = (0.5, 0, −0.5), so the holes' masses may differ from these.", "The gap of these bands, 1.27 eV, is well under HSE06's, 2.92, but HSE06 can overstate the gaps of such compounds, so either may be the nearer."], "on_the_method": {"known_error": "We have no test on magnets or on bands as narrow as its electrons' and holes', whose masses depend strongly on the functional, and whose real carriers often hop as small polarons."}}, "run_times": {"this_property": ["r²SCAN+rVV10 single point with band energies, 4 runs (26 atoms, 144 k-points, spin-polarised): from 51 s (bands at 111 k-points) to 84 s (bands at 320 k-points) on 16 vCPUs (AMD EPYC), summing to 4.4 min.", "BoltzTraP2, band interpolation and Boltzmann transport (26 atoms, 10 bands, 382 irreducible k-points): 5 s on 4 vCPUs (AMD EPYC).", "Together these used 71 vCPU-minutes."]}}